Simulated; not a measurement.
{"formula": "TaMo7", "space_group": "Pmmm", "property": "relaxed structure and formation energy", "method": {"name": "r²SCAN", "program": "dft", "known_error": "On alloys and other crystals with few anions or none in our tests, it missed measured formation enthalpies by 0.05 eV per atom and volumes by 1.5% on average. Its competing phases and elements may have used any of our builds. Put on one zero, their energies agreed within 0.13 meV per atom in nine of ten, but about one magnetic run in fifty ended in another state."}, "notes": ["A learned potential took the relaxation's first steps, and DFT finished it. No distortion of lower symmetry was looked for, except any that an order of spins or orbitals brings, so the crystal may be unstable against one.", "The values with spin–orbit coupling rest on a further run, with no atom moved. All the others leave it out.", "The hull is built from a list of measured and predicted phases of these elements, in the same method. Most of those were relaxed by a learned potential and then loosely by DFT, which in a few left the potential's cell as it was.", "In our tests the cohesive energies of 22 transition metals missed by 0.4 eV per atom on average, and a compound carries its elements' errors in proportion.", "The states at the Fermi level are averaged over about 0.1 eV.", "A label such as Mo1 counts that element's sites, in the structure's order.", "The formation energy is relative to bcc Ta and bcc Mo."], "structure": {"cell": {"a": 3.17, "b": 4.48, "c": 8.96}, "sites": [["Ta", "1a", 0, 0, 0], ["Mo", "1c", 0, 0, 0.5], ["Mo", "1f", 0.5, 0.5, 0], ["Mo", "1h", 0.5, 0.5, 0.5], ["Mo", "2r", 0, 0.5, 0.2514], ["Mo", "2s", 0.5, 0, 0.2552]], "relaxed_in": "r²SCAN", "before_relaxation": {"source": "a calculated one from the Alexandria database", "space_group": "Pmmm", "cell": {"a": 3.181, "b": 4.5, "c": 8.994}, "sites": [["Ta", "1a", 0, 0, 0], ["Mo", "1c", 0, 0, 0.5], ["Mo", "1f", 0.5, 0.5, 0], ["Mo", "1h", 0.5, 0.5, 0.5], ["Mo", "2r", 0, 0.5, 0.2515], ["Mo", "2s", 0.5, 0, 0.2545]]}}, "values": {"formation_energy_eV_per_atom": -0.067, "energy_above_hull_meV_per_atom": 5, "cohesive_energy_eV_per_atom": 5.99, "band_gap_eV": 0.0, "states_at_fermi_level_per_eV_per_atom": 0.49, "unenhanced_sommerfeld_coefficient_mJ_per_K2_per_mol_of_atoms": 1.15, "density_g_per_cm3": 11.12, "volume_Å3_per_atom": 15.91, "magnetic_order": "none", "formation_energy_with_spin_orbit_eV_per_atom": -0.069, "band_gap_with_spin_orbit_eV": 0.0, "states_at_fermi_level_with_spin_orbit_per_eV_per_atom": 0.48, "dimensions_of_bonding": 3, "is_polar": false, "nearest_neighbours_Å": {"Mo–Mo": 2.71, "Ta–Mo": 2.74}, "neighbours": {"Ta": "12 Mo (4 at 2.74, 4 at 2.78 and 4 at 3.18 Å) and 2 Ta at 3.17 Å", "Mo1": "14 Mo (8 at 2.71 to 2.74 and 6 at 3.16 to 3.17 Å)", "Mo2": "4 Ta at 2.74 Å and 10 Mo (4 at 2.75, 2 at 3.17 and 4 at 3.20 Å)", "Mo3": "14 Mo (8 at 2.73 to 2.74 and 6 at 3.14 to 3.17 Å)", "Mo4": "12 Mo (8 at 2.73 to 2.75 and 4 at 3.16 to 3.17 Å) and 2 Ta at 3.18 Å", "Mo5": "12 Mo (6 at 2.71 to 2.74 and 6 at 3.14 to 3.20 Å) and 2 Ta at 2.78 Å"}, "lowest_mixture_of_other_formulas": [{"formula": "Ta3Mo17", "space_group": "C2/m", "share_of_atoms": 0.714, "formation_energy_eV_per_atom": -0.086, "structure_is_from": "our own calculations"}, {"formula": "TaMo15", "space_group": "Pm-3m", "share_of_atoms": 0.286, "formation_energy_eV_per_atom": -0.037, "structure_is_by_analogy": true}], "energy_above_that_mixture_meV_per_atom": 5}, "notes_on_the_results": {"notes": ["Another structure of this formula, one from Alexandria in space group Immm, lies 2 meV per atom below the crystal, which counts as a tie, and has nearly the same volume.", "No lower state came from starting with parallel or opposed spins."]}, "run_times": {"relaxation_and_ground_state": ["The learned potential PET-MAD, first guess at the structure, which DFT may not use (8 atoms): 16 s on 4 vCPUs (AMD EPYC).", "r²SCAN single point, 11 runs (8 atoms): from 12 s (240 k-points, light settings) to 74 s (252 k-points, spin-polarised, light settings) on 4 vCPUs (Intel Xeon), summing to 6.2 min.", "r²SCAN single point, 2 runs (16 atoms, 120 k-points, spin-polarised, light settings): 12 to 17 s each on 16 vCPUs (Intel Xeon).", "r²SCAN relaxation (8 atoms, 288 k-points, 6 steps): 10 s on 16 vCPUs (Intel Xeon).", "r²SCAN single point with band energies (8 atoms, 324 k-points, bands at 296 k-points): 16 s on 16 vCPUs (Intel Xeon).", "r²SCAN single point with density of states (8 atoms, 180 k-points, 1,440-point k-mesh for the density of states): 9 s on 16 vCPUs (Intel Xeon).", "r²SCAN+SOC single point with density of states (8 atoms, 180 k-points, 1,440-point k-mesh for the density of states): 13 s on 16 vCPUs (AMD EPYC).", "Together these used 46 vCPU-minutes."]}}